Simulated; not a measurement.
{"formula": "Al2O3", "space_group": "Pbcn", "property": "point defect", "of": {"defect": "Ga on Al's site"}, "method": {"name": "HSE06 supercell at one k-point, with the atoms held where r²SCAN left them after a search in PBEsol, and corrected for its size", "program": "VASP 6.6.1, with our DFT code for the band gap and the permittivities, and pydefect 0.10.1 for the correction", "known_error": "This sort of defect wasn't checked systematically, but donors' levels deeper than 0.1 eV were 0.3 eV from measured ones on average, and anion vacancies' 0.5 eV."}, "notes": ["Charges from +2 to −2 were calculated, in a supercell of 80 atoms whose images lie 9.6 Å apart. There, at one mean-value k-point, away from Γ, VASP relaxed 17 defect structures with PBEsol, and then, with r²SCAN, the best at each charge that the defect held. A relaxation stops, often at its first step in the second functional, once it is predicted to gain under 4 meV more in the first or 8 meV in the second, and that gain is counted. One that runs out of steps may have up to 50 meV left. The size correction (after Kumagai and Oba) uses a static permittivity of 9.9 to 13.8 by axis.", "An electron that might trap itself beside it wasn't sought.", "The remaining notes are on the crystal's structure and ground state.", "The gap in r²SCAN is typically 20 to 30% too narrow, by our tests."], "caution": "Some of these results are doubtful; see the notes after them.", "structure": {"cell": {"a": 7.018, "b": 4.798, "c": 4.939}, "sites": [["Al", "8d", 0.1093, 0.2479, 0.031], ["O", "4c", 0, 0.9501, 0.25], ["O", "8d", 0.1541, 0.393, 0.3981]], "relaxed_in": "r²SCAN", "starting_structure": "a calculated one from the Materials Project"}, "values": {"stable_charges": null, "transition_levels": null}, "ground_state": {"method": "r²SCAN", "program": "our DFT code", "energy_above_hull_meV_per_atom": 101, "magnetic_order": "none"}, "notes_on_the_results": {"notes": ["VASP then ran HSE06 on four of the defect's structures and on the perfect cell, with the atoms held. Those are the states that were stable in r²SCAN or might become so, and the hybrid hasn't tested any other charge. The valence-band top is the perfect cell's highest level, moved by r²SCAN's step from its k-point to the true top, and the gap of 7.5 eV is HSE06's by our DFT code.", "Its levels in HSE06 aren't settled, since the study in r²SCAN, with self-interaction taken out, traps a hole on it, and the hybrid binds it less than that study does, and by under 0.6 eV if at all, on a structure from that study.", "Counting from the valence-band top, the study from r²SCAN's energies, in the same gap, has (+1/0) at 1.15 eV; (0/−2) at 7.23 eV. That study's energy at a charge of +1 isn't plain r²SCAN's, whose self-interaction tends to spread a carrier. The trapped hole's energy is taken from its orbital, as calculated in the same structure without that carrier. Not all of that study's levels are settled.", "These further numbers aren't settled. By HSE06's own states, at +1, 0, −1 and −2, (+1/0) lies 0.49 eV above the valence-band top, and (0/−2) lies 0.35 eV below the conduction-band bottom.", "The remaining notes are on the crystal's structure and ground state.", "The crystal lies 101 meV per atom above another structure of this formula, a measured one (COD 2300448) in space group R-3c."]}, "run_times": {"this_property": ["Our DFT code, r²SCAN single point (20 atoms, 72 k-points): 9 s on 4 vCPUs (Intel Xeon Platinum 8375C).", "Our DFT code, HSE06 single point (20 atoms, 32 k-points): 9 s on 16 vCPUs (AMD EPYC).", "Our DFT code, r²SCAN single point with band energies (20 atoms, 96 k-points, bands at 4 k-points): 6 s on 16 vCPUs (AMD EPYC).", "Our DFT code, r²SCAN DFPT Γ-point phonons, permittivity and Born charges with their ground state (20 atoms, 72 k-points, further k-points of its own for the field's response): 20 s on 16 vCPUs (AMD EPYC).", "pydefect, finite-size charge corrections, 27 runs: 2 to 3 s each on 4 vCPUs (AMD EPYC), summing to 75 s.", "Its runs, timed or not, include those on the perfect crystal, and the semilocal search for the defect's structures."]}}